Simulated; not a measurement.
{"formula": "FeBO3", "space_group": "R-3c", "property": "formation and cohesive energy", "units": {"formation energy": "eV per atom", "cohesive energy": "eV per atom"}, "notes": ["The measured volume is a single paper's, mostly at room temperature, and other papers' can differ from it by 1 or 2%.", "These energies are for 0 K, without zero-point motion, and without spin–orbit coupling unless their method names it.", "The starting structure is a measured one from the Crystallography Open Database, with 10 atoms in the primitive cell.", "The ground states with a U are in r²SCAN+U (U = 2.5 eV on Fe) and PBE+U (U = 3.5 eV on Fe).", "Each ground state has the lowest of a few collinear magnetic orders, which needn't be the real crystal's.", "A method without structure_from relaxed the crystal itself. Its time sums all of its runs on this crystal, with any search of magnetic orders. A method with structure_from starts from that ground state, whose runs its time leaves out, and so does one with relaxed_again_from, which then relaxes the crystal by its own method. Runs on elements and free atoms, which many crystals share, are mostly left out too. Machines differ, so like runs' times can differ severalfold. K-points are counted before symmetry."], "caution": "Some of these results are doubtful; see the notes after them.", "calculated": {"the local density approximation": [{"method": "LDA", "program": "our DFT code", "notes": ["The ground state's runs didn't search the filling of the open d or f shell, so a state of lower energy, perhaps with a gap, may have been missed.", "Its PAW files were made for PBE, and in tests two programs' LDA formation energies typically differed by 0.01 eV per atom, and by 0.02 in oxides."], "values": {"formation energy": -2.051}, "magnetic_order": "ferromagnetic", "vCPU_hours": 1.1, "longest_run": "Our DFT code, LDA single point (10 atoms, 11×11×11 k-mesh, spin-polarised): 40 s on 4 vCPUs (Intel Xeon)"}], "GGAs": [{"method": "BLYP", "program": "our DFT code", "values": {"formation energy": -1.892}, "magnetic_order": "antiferromagnetic", "vCPU_hours": 0.24, "longest_run": "Our DFT code, BLYP single point (10 atoms, 11×11×11 k-mesh, spin-polarised): 21 s on 4 vCPUs (Intel Xeon)"}, {"method": "PBE", "program": "VASP 6.6.1", "values": {"formation energy": -1.774}, "magnetic_order": "antiferromagnetic"}, {"method": "PBE", "program": "our DFT code", "values": {"formation energy": -1.774}, "magnetic_order": "antiferromagnetic", "vCPU_hours": 0.3, "longest_run": "Our DFT code, PBE single point (10 atoms, 11×11×11 k-mesh, spin-polarised): 57 s on 4 vCPUs (Intel Xeon)"}, {"method": "PBEsol", "program": "our DFT code", "values": {"formation energy": -1.817}, "magnetic_order": "antiferromagnetic, undecided", "vCPU_hours": 0.48, "longest_run": "Our DFT code, PBEsol single point (10 atoms, 11×11×11 k-mesh, spin-polarised): 60 s on 4 vCPUs (Intel Xeon)", "notes_on_the_results": {"notes": ["Its formation energy is from hcp Fe (space group P6_3/mmc, antiferromagnetic in PBEsol, unlike the real metal; PBEsol puts this form 37 meV per atom lower than bcc Fe), α-rhombohedral B (space group R-3m) and O₂ molecules."]}}, {"method": "PBEsol", "program": "VASP 6.6.1", "values": {"formation energy": -1.819}, "magnetic_order": "antiferromagnetic, undecided", "notes_on_the_results": {"notes": ["Its formation energy is from hcp Fe (space group P6_3/mmc, antiferromagnetic in PBEsol, unlike the real metal; PBEsol puts this form 36 meV per atom lower than bcc Fe), α-rhombohedral B (space group R-3m) and O₂ molecules."]}}, {"method": "revPBE", "program": "our DFT code", "values": {"formation energy": -1.651}, "magnetic_order": "antiferromagnetic", "vCPU_hours": 0.22, "longest_run": "Our DFT code, revPBE single point (10 atoms, 11×11×11 k-mesh, spin-polarised): 24 s on 4 vCPUs (AMD EPYC)"}, {"method": "RPBE", "program": "our DFT code", "values": {"formation energy": -1.649}, "magnetic_order": "antiferromagnetic", "vCPU_hours": 0.22, "longest_run": "Our DFT code, RPBE single point (10 atoms, 1,024 k-points, spin-polarised): 16 s on 4 vCPUs (Intel Xeon)"}], "GGAs with dispersion forces": [{"method": "BEEF-vdW", "program": "VASP 6.6.1", "values": {"formation energy": -1.816}, "magnetic_order": "antiferromagnetic"}, {"method": "optB88-vdW", "program": "VASP 6.6.1", "values": {"formation energy": -2.012}, "magnetic_order": "antiferromagnetic"}, {"method": "PBE+D3", "program": "our DFT code", "caution": "Some of these results are doubtful; see the notes after them.", "values": {"formation energy": -1.839}, "magnetic_order": "antiferromagnetic", "vCPU_hours": 0.21, "longest_run": "Our DFT code, PBE+D3 single point (10 atoms, 11×11×11 k-mesh, spin-polarised): 21 s on 4 vCPUs (Intel Xeon)"}, {"method": "rev-vdW-DF2", "program": "VASP 6.6.1", "values": {"formation energy": -1.921}, "magnetic_order": "antiferromagnetic"}, {"method": "revPBE+D3", "program": "our DFT code", "caution": "Some of these results are doubtful; see the notes after them.", "values": {"formation energy": -1.786}, "magnetic_order": "antiferromagnetic", "vCPU_hours": 0.21, "longest_run": "Our DFT code, revPBE+D3 single point (10 atoms, 11×11×11 k-mesh, spin-polarised): 16 s on 4 vCPUs (AMD EPYC)"}, {"method": "rVV10", "program": "VASP 6.6.1", "values": {"formation energy": -1.944}, "magnetic_order": "antiferromagnetic, undecided"}, {"method": "vdW-DF-cx", "program": "VASP 6.6.1", "values": {"formation energy": -1.874}, "magnetic_order": "antiferromagnetic"}, {"method": "vdW-DF2", "program": "VASP 6.6.1", "values": {"formation energy": -2.06}, "magnetic_order": "antiferromagnetic"}, {"method": "vdW-DF3-opt2", "program": "VASP 6.6.1", "values": {"formation energy": -1.95}, "magnetic_order": "antiferromagnetic, undecided"}], "meta-GGAs": [{"method": "LAK", "program": "VASP 6.6.1", "values": {"formation energy": -2.206}, "magnetic_order": "antiferromagnetic"}, {"method": "revTPSS", "program": "VASP 6.6.1", "notes": ["In our tests this functional took one or more elements, which it isn't run on, to energies that seem too low by over 0.1 eV per atom. A compound could do the same."], "values": {"formation energy": -1.789}, "magnetic_order": "antiferromagnetic"}, {"method": "r²SCAN", "program": "our DFT code", "values": {"formation energy": -2.115, "cohesive energy": 5.99}, "magnetic_order": "antiferromagnetic", "vCPU_hours": 0.26, "longest_run": "Our DFT code, r²SCAN single point (10 atoms, 448 k-points, spin-polarised): 36 s on 4 vCPUs (Intel Xeon)"}, {"method": "r²SCAN", "program": "VASP 6.6.1", "values": {"formation energy": -2.119, "cohesive energy": 5.97}, "magnetic_order": "antiferromagnetic"}, {"method": "r²SCAN", "program": "ABINIT 10.8.3", "notes": ["With this program's PAW files, the formation energies of some oxides, nitrides and fluorides lay 0.04 to 0.07 eV per atom from another program's in tests."], "values": {"formation energy": -2.107}, "magnetic_order": "antiferromagnetic"}, {"method": "r²SCAN+D3", "program": "our DFT code", "caution": "Some of these results are doubtful; see the notes after them.", "values": {"formation energy": -2.144}, "magnetic_order": "antiferromagnetic", "vCPU_hours": 0.29, "longest_run": "Our DFT code, r²SCAN+D3 single point (10 atoms, 100 k-points, spin-polarised): 22 s on 4 vCPUs (Intel Xeon)"}, {"method": "r²SCAN+D4", "program": "our DFT code", "values": {"formation energy": -2.16}, "magnetic_order": "antiferromagnetic", "vCPU_hours": 0.31, "longest_run": "Our DFT code, r²SCAN+D4 single point (10 atoms, 162 k-points, spin-polarised, light settings): 18 s on 4 vCPUs (Intel Xeon)"}, {"method": "r²SCAN+rVV10", "program": "our DFT code", "values": {"formation energy": -2.161, "cohesive energy": 6.12}, "magnetic_order": "antiferromagnetic", "vCPU_hours": 0.37, "longest_run": "Our DFT code, r²SCAN+rVV10 single point (10 atoms, 448 k-points, spin-polarised): 31 s on 4 vCPUs (Intel Xeon)"}], "functionals with a Hubbard U": [{"method": "PBE+U", "program": "our DFT code", "is_fitted_to_such_measurements": true, "notes": ["The reference energies of O₂, F₂, Cl₂ and each metal with a U, and most values of U, were fitted to measured formation enthalpies, which may have included this crystal's."], "values": {"formation energy": -2.171}, "magnetic_order": "antiferromagnetic", "vCPU_hours": 0.22, "longest_run": "Our DFT code, PBE+U single point (10 atoms, 100 k-points, spin-polarised): 21 s on 4 vCPUs (Intel Xeon)"}, {"method": "r²SCAN+U", "program": "our DFT code", "is_fitted_to_such_measurements": true, "notes": ["The reference energies of O₂, F₂, Cl₂ and each metal with a U, and most values of U, were fitted to measured formation enthalpies, which may have included this crystal's."], "values": {"formation energy": -2.195}, "magnetic_order": "antiferromagnetic", "vCPU_hours": 0.18, "longest_run": "Our DFT code, r²SCAN+U single point (20 atoms, 64 k-points, spin-polarised, light settings): 13 s on 4 vCPUs (Intel Xeon)"}], "hybrid functionals": [{"method": "B3LYP", "program": "our DFT code", "values": {"formation energy": -2.194}, "magnetic_order": "antiferromagnetic", "vCPU_hours": 0.97, "longest_run": "Our DFT code, r²SCAN single point (10 atoms, 448 k-points, spin-polarised): 36 s on 4 vCPUs (Intel Xeon)"}, {"method": "HSE06", "program": "our DFT code", "values": {"formation energy": -2.125}, "magnetic_order": "antiferromagnetic", "vCPU_hours": 0.9, "longest_run": "Our DFT code, r²SCAN single point (10 atoms, 448 k-points, spin-polarised): 36 s on 4 vCPUs (Intel Xeon)"}, {"method": "HSE06+D3", "program": "our DFT code", "caution": "Some of these results are doubtful; see the notes after them.", "values": {"formation energy": -2.146}, "magnetic_order": "antiferromagnetic", "vCPU_hours": 1.1, "longest_run": "Our DFT code, r²SCAN+rVV10 single point (10 atoms, 448 k-points, spin-polarised): 31 s on 4 vCPUs (Intel Xeon)"}, {"method": "HSEsol", "program": "our DFT code", "values": {"formation energy": -2.181}, "magnetic_order": "antiferromagnetic", "vCPU_hours": 1.6, "longest_run": "Our DFT code, HSEsol relaxation (10 atoms, 4×4×4 k-mesh, spin-polarised, 5 steps): 79 s on 16 vCPUs (AMD EPYC)"}, {"method": "PBE0", "program": "our DFT code", "values": {"formation energy": -2.13}, "magnetic_order": "antiferromagnetic", "vCPU_hours": 0.96, "longest_run": "Our DFT code, r²SCAN single point (10 atoms, 448 k-points, spin-polarised): 36 s on 4 vCPUs (Intel Xeon)"}, {"method": "r²SCAN0", "program": "our DFT code", "values": {"formation energy": -2.365}, "magnetic_order": "antiferromagnetic", "vCPU_hours": 1.1, "longest_run": "Our DFT code, r²SCAN0 relaxation (10 atoms, 4×4×4 k-mesh, spin-polarised, 6 steps): 44 s on 16 vCPUs (AMD EPYC)"}, {"method": "r²SCANh", "program": "our DFT code", "values": {"formation energy": -2.215}, "magnetic_order": "antiferromagnetic", "vCPU_hours": 1.1, "longest_run": "Our DFT code, r²SCANh relaxation (10 atoms, 4×4×4 k-mesh, spin-polarised, 6 steps): 38 s on 16 vCPUs (AMD EPYC)"}]}, "without_a_value": [{"methods": ["AM05 in VASP"], "why": "It ran, and gave no value of this that we count. Its report says: Elemental O couldn't be calculated in AM05, so there is no formation energy."}, {"methods": ["optB86b-vdW in VASP"], "why": "It ran, and gave no value of this that we count. Its report says: Elemental Fe couldn't be calculated in optB86b-vdW, so there is no formation energy."}, {"methods": ["SCAN in VASP"], "why": "Our set-up doesn't run it."}, {"methods": ["r²SCAN-L in VASP"], "why": "Our set-up doesn't run it."}, {"methods": ["OFR2 in VASP"], "why": "Our set-up doesn't run it."}], "notes_on_the_results": {"notes_on_several_methods": [{"methods": ["PBE+D3", "revPBE+D3", "r²SCAN+D3", "HSE06+D3"], "note": "D3's coefficients change steeply with this crystal's size, which may have given it a false cell, energy, modulus or magnetic order."}]}}